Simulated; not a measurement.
{"molecule": "SiMe3(OiPr)", "what": "The cross section and rate for the ionisation of isopropoxytrimethylsilane by electrons, with its polarisability, in the gas", "formula": "C6H16OSi", "ligands": {"Me": "methyl", "OiPr": "isopropoxo"}, "about": "Each species is calculated as one molecule in vacuum, in its lowest form found. Molecules are chosen to fill series, and some have never been made.", "series": ["The ions of MMe3(OiPr), in the gas", "The ions of Si(OiPr)X3, in the gas", "The ions of SiMe3X, in the gas"], "method": {"structure": "The lowest form found of the neutral, a singlet, from starts that the learned potential OrbMol-v2 proposed. It was relaxed in ωB97X-D3(BJ), in PySCF.", "cross_section": "The binary-encounter-Bethe (BEB) model of Kim and Rudd (Phys. Rev. A 50, 3954), a formula with no fitted constant, on the binding and kinetic energies of Hartree–Fock orbitals from PySCF 2.15.1. Those are in def2-TZVP. The level with the largest share (92%) of the orbital that ωB97X-D3(BJ)'s ion lacks is moved to ωB97M-V's vertical ionisation energy, as is any that lies above that, and the others keep Hartree–Fock's energies, which are often too deep. The rates depend strongly on those levels, so they're rougher than the peak. It's the total over all the ions that a collision gives, but leaves out excitation followed by autoionisation. Orbitals of like energies are listed together. Atoms beyond Ne have that basis uncontracted, and SBKJC core potentials, after Huo and Kim (Chem. Phys. Lett. 319, 576). Ionisation from those cores is left out.", "on_G₀W₀'s_levels": "The same sum, on ωB97X-D3(BJ)'s orbitals in that basis, with their binding energies from PySCF's G₀W₀ (density-fitted, by analytic continuation), and with no level moved. Each estimates a band of the photoelectron spectrum, without spin–orbit coupling, though beyond about 20 eV a real band often breaks up into satellites. Levels that DFT puts deeper than 40 eV only keep DFT's energies, and are marked so. A level's make-up is Löwdin's, in the free atoms' orbitals.", "dipole_and_polarisability": "ωB97M-V without its VV10 term, in PySCF, with all electrons in x2c-TZVPPall and diffuse functions. The polarisability is the electronic part alone, from the dipole in small static fields."}, "checks_against_measurements": ["On 13 measured peak cross sections of main-group molecules (etchants, CO2 and halides of Si, Ga, Ge and Sn), BEB on Hartree–Fock's levels is off by a mean of 1.54 Å² (20.6%), and it misses the limits that were set beforehand (20% in values, 50% in their differences, and 85% of those with the right sign). Its mean signed error is -9.8%, and its largest is 3.71 Å². Its differences between related molecules are 38% off, and 10 of the 11 that are clearly not zero have the right sign. On those 13, BEB on G₀W₀'s levels is off by 22.7%, and misses the limits too. On 7 more (alcohols, oxides of nitrogen and C2H2), which are too few to judge, the two are off by 12.5% and 20.6%, or 16.1% and 19.5% with a rough value for SiMe4.", "The rates, and the cross sections away from the peak, aren't checked.", "On 240 measured photoelectron bands up to 20 eV, of 50 small closed-shell molecules with no metal (matched in order), G₀W₀ is off by a mean of 0.24 eV (1.6%) and at most 1.0 eV, which passes the limit of 3% that was set beforehand. On 58 measured first bands of closed shells, many with heavy atoms, G₀W₀ is off by a mean of 0.15 eV (1.3%) and at most 0.5 eV, which passes the limit of 3% that was set beforehand. Radicals' aren't checked.", "On 16 measured polarisabilities (of hydrides, halides, three metallocenes and OsO4), ωB97M-V is off by a mean of 0.31 Å³ (3.6%), which passes the limit of 6% that was set beforehand, as do its trends. It had no case like this one, so this counts as unchecked."], "vertical_ionisation_energy_eV": {"ωB97M-V": 9.56, "PBE0-D3(BJ)": 9.22, "r²SCAN-D4": 8.99, "B2GP-PLYP-D3(BJ)": 9.68, "CCSD(T)": 9.73}, "Hartree–Fock_orbitals_[binding_eV,kinetic_eV,electrons]": [[11.1, 42.5, 2, "moved to the ionisation energy"], [11.5, 33.7, 2], [12.3, 38.8, 4], [13.8, 34.1, 4], [14.2, 35.9, 2], [14.4, 26.8, 4], [14.7, 27.7, 4], [15.2, 24.9, 6], [16.1, 26.9, 2], [16.4, 36.1, 2], [16.7, 30.1, 2], [19.1, 34.6, 2], [21.6, 39.3, 2], [25.1, 33.7, 6], [26.1, 29.7, 2], [28.2, 39.2, 2], [36.4, 67.3, 2], [305.2, 435.9, 12], [558.6, 794.4, 2]], "BEB_cross_section_Å²": {"10 eV": 0.0523, "12 eV": 0.351, "15 eV": 1.64, "20 eV": 6.3, "30 eV": 13.3, "50 eV": 19.4, "70 eV": 20.8, "100 eV": 20.4, "200 eV": 16.2, "500 eV": 9.52, "1000 eV": 5.77}, "its_peak": {"eV": 76, "Å²": 20.8}, "BEB_rate_coefficient_for_Maxwellian_electrons_m³_per_s": {"kT = 2 eV": {"value": 2.9e-16, "with_the_methods'_highest_and_lowest_ionisation_energies": [2.8e-16, 3.5e-16]}, "kT = 3 eV": {"value": 2.8e-15, "with_the_methods'_highest_and_lowest_ionisation_energies": [2.8e-15, 3.1e-15]}, "kT = 5 eV": {"value": 2.2e-14, "with_the_methods'_highest_and_lowest_ionisation_energies": [2.2e-14, 2.3e-14]}, "kT = 10 eV": {"value": 1.3e-13, "with_the_methods'_highest_and_lowest_ionisation_energies": [1.3e-13, 1.3e-13]}}, "on_G₀W₀'s_levels": {"G₀W₀_levels_[binding_eV,kinetic_eV,electrons,make-up]": [[9.9, 50.3, 2, "47% O 2p, 41% C 2p"], [10.6, 40.9, 2, "49% C 2p, 27% O 2p"], [11.3, 36.8, 4, "53% C 2p"], [12.9, 34.5, 4, "51% C 2p, 31% H 1s"], [13.2, 38.1, 2, "47% C 2p, 26% H 1s"], [13.7, 27.3, 6, "59% C 2p, 38% H 1s"], [13.9, 27.8, 2, "57% C 2p, 35% H 1s"], [14.4, 25.2, 6, "59% C 2p, 34% H 1s"], [14.9, 27.0, 2, "55% C 2p"], [15.0, 33.4, 2, "56% C 2p, 21% O 2p"], [15.5, 29.1, 2, "63% C 2p, 21% H 1s"], [17.4, 33.5, 2, "43% C 2p, 29% O 2p"], [19.4, 40.6, 2, "27% C 2s, 27% H 1s"], [22.2, 34.5, 6, "50% C 2s, 35% H 1s"], [22.9, 30.4, 2, "49% C 2s, 33% H 1s"], [24.6, 40.3, 2, "52% C 2s, 21% H 1s"], [30.6, 66.7, 2, "61% O 2s"], [279.3, 435.5, 12, "99% C 1s", "DFT's"], [522.3, 793.8, 2, "100% O 1s", "DFT's"]], "BEB_cross_section_Å²": {"10 eV": 0.00528, "12 eV": 0.461, "15 eV": 2.44, "20 eV": 7.88, "30 eV": 15.7, "50 eV": 22.0, "70 eV": 23.3, "100 eV": 22.6, "200 eV": 17.8, "500 eV": 10.4, "1000 eV": 6.28}, "its_peak": {"eV": 74, "Å²": 23.3}, "BEB_rate_coefficient_for_Maxwellian_electrons_m³_per_s": {"kT = 2 eV": 3.7e-16, "kT = 3 eV": 3.6e-15, "kT = 5 eV": 2.7e-14, "kT = 10 eV": 1.5e-13}, "agreement": "Its first level, at 9.94 eV, is 4% above ωB97M-V's vertical ionisation energy. Its peak is 12% above that on Hartree–Fock's levels, and its rate at kT = 3 eV is 29% above theirs."}, "in_ωB97M-V": {"dipole_moment_D": 0.99, "mean_polarisability_Å³": 15.6}, "atoms_in_ωB97X-D3(BJ)_Å": "Si 0.000 0.000 0.000; C 0.250 -1.692 -0.735; H -0.666 -2.040 -1.238; H 1.065 -1.683 -1.476; H 0.507 -2.424 0.047; C -0.457 1.240 -1.325; H 0.360 1.348 -2.057; H -0.653 2.237 -0.898; H -1.360 0.920 -1.868; C 1.548 0.581 0.876; H 1.401 1.561 1.356; H 2.384 0.682 0.164; H 1.852 -0.137 1.655; C -1.484 0.652 3.331; C -1.711 0.948 1.854; C -3.177 1.195 1.520; O -1.242 -0.157 1.084; H -0.414 0.486 3.531; H -1.832 1.487 3.960; H -2.033 -0.258 3.620; H -1.136 1.858 1.589; H -3.576 2.046 2.094; H -3.772 0.299 1.759; H -3.296 1.410 0.447", "run_times": ["ωB97X-D3(BJ) relaxations of a neutral species, with its vibrations, and its single points in four functionals and with spin–orbit coupling, and its ions at that structure, its Hartree–Fock orbitals and its dipole in small fields, in PySCF (24 atoms): 839 s on 8 vCPUs (AMD EPYC).", "ωB97X-D3(BJ) single points of a neutral and its cation, with the neutral's Hartree–Fock orbitals and G0W0 levels, in PySCF (24 atoms): 311 s on 8 vCPUs (Intel Xeon)."]}